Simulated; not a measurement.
{"property": "hyperfine couplings of a paramagnetic defect, as ESR and ENDOR would see them", "host": "crystalline InGaZnO₄, with Ga and Zn ordered in rows", "formula": "InGaZnO4", "defect": "Zn on a site of Ga next to Zn on a site of Ga", "symbol": "Zn_Ga–Zn_Ga", "charge": 1, "spin_S": "3/2", "method": "Every coupling is calculated by DFT, and not measured, in the plane-wave PAW program VASP 6.6.1 (a patched build), with the tensors as in Szász, Hornos, Marsman and Gali (Phys. Rev. B 88, 075202). Each is under its method's name: the screened hybrid HSE06; DD-PBE0, an unscreened hybrid with a share of 1/ε∞ = 0.247 of exact exchange (with ε∞ from r²SCAN in our DFT code); the meta-GGA r²SCAN; or the GGA PBEsol. With less exact exchange a trapped carrier tends to spread further. The cell has 168 sites, on r²SCAN's lattice from our DFT code, with the Γ point alone, a cutoff of 405 eV and the PAW files Ga_d_GW, In_d, O and Zn_GW. The starting structure and the spin came from an earlier search over sites, shapes and spins, in r²SCAN and HSE06 in our DFT code. HSE06 relaxed it at that spin, aiming at forces under 0.05 eV/Å. Each method was then made self-consistent at that one structure and spin, from HSE06's orbitals. The contact term includes VASP's perturbative term for the core's polarisation at O, which VASP finds with a GGA's potential in every method. It leaves out the frozen core's polarisation at Ga, In and Zn. No zero-field splitting is given, since this method can't give one for spins on heavier atoms or on separate anions. The calculation is scalar-relativistic, with no spin–orbit coupling, and so has no g shift and no orbital term. It has no vibrations either. Nuclear spins, moments and abundances are from EasySpin's table, after Stone (IAEA INDC(NDS)-0658 and 0650). For Zn the quadrupole moment is from Stone's later table (INDC(NDS)-0833).", "lab_check": "For nuclei other than transition-metal guests' own, the method passed its check against 73 measured couplings of 45 centres: HSE06's median error in a coupling's size was 7%, with 65 within 30%. DD-PBE0's was 7%, r²SCAN's 10% and PBEsol's 19%. HSE06's median error in 16 measured quadrupole couplings' sizes was 8%, and 58 of 71 centres had the point group of their source's model. Signs weren't checked, and many of the measured values were read from abstracts or from others' tables. Another 8 measured centres have no finished calculation.", "known_error": "In tests in HSE06 on a few centres, the largest coupling of the atom with the most spin changed by up to 7% in a cell twice as large (5 centres, in SiC, AlN, Si₃N₄ and HfO₂), by up to 3% with a higher cutoff and finer grids (9 centres), and by under 1% when relaxed further (10). In the first two of those tests, weaker couplings changed by up to 11% and 6%. All of those were at the Γ point. For five more centres in smaller cells of InGaZnO₄, In₂O₃ and ZnO, three of them at a mean-value point, the higher cutoff and finer grids changed none by over 4%. In narrower gaps the spin reaches further, and the errors are larger: for Se⁺ in Si, in PBEsol, 512 sites on a mesh changed the nearest Si's coupling by about 20%, and a weaker one by over a factor of two. Each PAW file was tested on a few small radicals or free ions, against all-electron X2C in PySCF in the same functional, with the coupling's operator by our own code. Each isotope below has VASP's error in a for the worst test with s-like spin, and for the worst with pure p or d spin, whose a comes from polarisation alone, where there was such a test. Those errors are percentages of the all-electron HSE06 value, and a positive one lies on the side away from zero. With p or d spin, much of r²SCAN's and PBEsol's difference from HSE06 in a is this error in the core's treatment, so b and the atoms' spins compare the functionals more fairly. The field gradients weren't tested in that way. Quadrupole couplings of B, Zn, Ga, Ge and In may be somewhat off. Searching 61 defects again, with three times the random moves, found a lower state at 7 of their 183 stable charges (4%).", "definitions": "Couplings are for H = S·A·I, with the state's whole spin S, and include the sign of the isotope's magnetic moment. The isotropic part a is the contact term. The axial part b is half of the dipolar principal value of largest size, so an axial tensor has a + 2b along its axis and a − b across it. At g = 2, 28.0 MHz splits a line by 1 mT. Vzz is the electric field gradient's principal value of largest size, and η is |Vxx − Vyy|/|Vzz|. In the methods other than HSE06, b and Vzz are from the principal values whose axes lie nearest to HSE06's. An atom's spin is the net spin, in electrons, of all the space that is nearer to it than to any other atom, so a vacancy's is shared among its neighbours. The parts by angular momentum are those within its PAW sphere, which misses much of a diffuse orbital and can take in some of a neighbour's. Places are in Å from the defect's middle. They and the axes are in the Cartesian frame of the primitive cell below. A small v is a vacancy.", "notes": ["In PBEsol the spin has clearly less symmetry than the point group given, so the values there are means over unlike nuclei or directions."], "structure_in_HSE06": {"in_words": "One Zn lies on a 5-fold site of Ga, with 5 O at 1.95 to 2.52 Å. One Zn lies on a 5-fold site of Ga, with 5 O at 1.96 to 2.07 Å. Those two atoms are 3.24 Å apart.", "atoms_as_element_x_y_z_spin": ["Zn -0.81 -0.47 1.32 0.01", "Zn 0.81 0.47 -1.32 -0.01", "O -0.83 -0.48 3.26 0.01", "O 0.83 0.49 -3.27 0.05", "O -0.78 -2.40 0.87 0.03", "O -2.47 0.53 0.86 0.03", "O -0.91 -0.54 -1.20 0.83", "O 0.85 0.49 0.73 0.09", "O 2.55 -0.63 -1.13 0.74", "O 0.73 2.53 -1.13 0.74"]}, "spin_on_all_atoms_by_element": {"HSE06": {"Ga": -0.02, "In": -0.01, "O": 3.0, "Zn": 0.03}, "DD-PBE0": {"Ga": -0.02, "In": -0.01, "O": 3.0, "Zn": 0.04}, "r²SCAN": {"Ga": -0.02, "In": -0.02, "O": 2.8, "Zn": 0.23}, "PBEsol": {"Ga": -0.01, "In": -0.01, "O": 2.64, "Zn": 0.38}}, "isotopes": {"⁶⁷Zn": {"I": "5/2", "γ/2π_MHz/T": 2.669, "Q_barn": 0.122, "natural_abundance_percent": 4.1, "tests_on_radicals": {"with s-like spin": {"all_electron_a_in_HSE06_MHz": 577, "VASP's_error_percent": {"HSE06": -2, "r²SCAN": -1, "PBEsol": 0}}, "VASP's_error_in_b_in_HSE06_percent": 3}}, "¹⁷O": {"I": "5/2", "γ/2π_MHz/T": -5.774, "Q_barn": -0.0256, "natural_abundance_percent": 0.038, "tests_on_radicals": {"with s-like spin": {"all_electron_a_in_HSE06_MHz": -275, "VASP's_error_percent": {"HSE06": 3, "r²SCAN": 15, "PBEsol": 6}}, "with pure p spin": {"all_electron_a_in_HSE06_MHz": -58.8, "VASP's_error_percent": {"HSE06": 5, "r²SCAN": 69, "PBEsol": 19}}, "VASP's_error_in_b_in_HSE06_percent": 2}}, "⁶⁹Ga": {"I": "3/2", "γ/2π_MHz/T": 10.248, "Q_barn": 0.171, "natural_abundance_percent": 60.108, "tests_on_radicals": {"with s-like spin": {"all_electron_a_in_HSE06_MHz": 1783, "VASP's_error_percent": {"HSE06": -1, "r²SCAN": -3, "PBEsol": 0}}, "with pure p spin": {"all_electron_a_in_HSE06_MHz": -310, "VASP's_error_percent": {"HSE06": 22, "r²SCAN": 31, "PBEsol": 5}}, "VASP's_error_in_b_in_HSE06_percent": -2}}, "¹¹⁵In": {"I": "9/2", "γ/2π_MHz/T": 9.386, "Q_barn": 0.77, "natural_abundance_percent": 95.71, "tests_on_radicals": {"with s-like spin": {"all_electron_a_in_HSE06_MHz": 3007, "VASP's_error_percent": {"HSE06": -3, "r²SCAN": 0, "PBEsol": 1}}, "with pure p spin": {"all_electron_a_in_HSE06_MHz": -489, "VASP's_error_percent": {"HSE06": -3, "r²SCAN": 2, "PBEsol": -2}}, "VASP's_error_in_b_in_HSE06_percent": 0}}}, "about_the_shells": "No symmetry was imposed on the runs. The approximate point group has those of the crystal's operations that keep the nearby atoms within 0.07 Å (0.2 Å in a flexible network, if its bonds match), and the main spins and their couplings within 15%, in HSE06 or on a mesh if one was run. Spins and tensors are averaged over it, since the supercell and its k-point often have less symmetry than the defect. Where they split like nuclei by more than that, the group found is too low. A shell is the nuclei of one element that lie about as far from the defect's middle and whose principal values match within about 5% of the largest, by symmetry or by chance. Its values are their mean, and its place, neighbours and axis are those of one of them. Only the defect's own atoms, those with the most spin and the most strongly coupled are given, and none that lies nearly as close to the defect's image in the next cell. The values are for one frozen structure, whose spin can be gathered on fewer atoms than ESR finds. A real centre that hops or tunnels between like distortions shows their average, and one on another of the host's sites may differ.", "approximate_point_group": "Cs", "shells": [{"nucleus": "⁶⁷Zn", "count": 1, "role": "the defect's own", "place_Å": "0.81 0.47 -1.32", "from_the_nearest_atom_with_the_most_spin_Å": 2.0, "neighbours": "5 O at 1.96 to 2.07 Å", "spin_on_each_atom": {"HSE06": -0.011, "DD-PBE0": -0.011, "r²SCAN": 0.042, "PBEsol": 0.089}, "spin_in_its_sphere_in_HSE06": {"s": -0.01, "p": -0.014, "d": 0.012}, "isotropic_a_MHz": {"HSE06": -12.9, "DD-PBE0": -12.8, "r²SCAN": -17.6, "PBEsol": -15.8}, "axial_b_MHz": {"HSE06": 0.26, "DD-PBE0": 0.26, "r²SCAN": 2.5, "PBEsol": 3.9}, "principal_values_in_HSE06_MHz": [-13.3, -12.9, -12.4], "axis_of_b_in_HSE06": "-0.13 -0.07 0.99", "quadrupole_coupling_eQVzz/h_MHz": {"HSE06": -20.2, "DD-PBE0": -20.3, "r²SCAN": -5.84, "PBEsol": 2.71}, "η_in_HSE06": 0.14}, {"nucleus": "⁶⁷Zn", "count": 1, "role": "the defect's own", "place_Å": "-0.81 -0.47 1.32", "from_the_nearest_atom_with_the_most_spin_Å": 2.52, "neighbours": "4 O at 1.95 to 2.00 Å", "spin_on_each_atom": {"HSE06": 0.01, "DD-PBE0": 0.01, "r²SCAN": 0.029, "PBEsol": 0.031}, "spin_in_its_sphere_in_HSE06": {"s": -0.006, "p": -0.005, "d": 0.021}, "isotropic_a_MHz": {"HSE06": -7.8, "DD-PBE0": -7.73, "r²SCAN": -9.39, "PBEsol": -6.06}, "axial_b_MHz": {"HSE06": 0.64, "DD-PBE0": 0.64, "r²SCAN": 1.45, "PBEsol": 1.4}, "principal_values_in_HSE06_MHz": [-8.49, -8.39, -6.53], "axis_of_b_in_HSE06": "-0.01 -0.01 1.00", "quadrupole_coupling_eQVzz/h_MHz": {"HSE06": 4.01, "DD-PBE0": 4.01, "r²SCAN": 5.61, "PBEsol": 5.13}, "η_in_HSE06": 0.59}, {"nucleus": "¹⁷O", "count": 1, "role": "the one with the most spin in HSE06", "place_Å": "-0.91 -0.54 -1.20", "neighbours": "3 Zn at 2.00 to 2.01 Å", "spin_on_each_atom": {"HSE06": 0.831, "DD-PBE0": 0.832, "r²SCAN": 0.697, "PBEsol": 0.457}, "spin_in_its_sphere_in_HSE06": {"s": 0.013, "p": 0.674}, "isotropic_a_MHz": {"HSE06": -17.9, "DD-PBE0": -17.7, "r²SCAN": -30.2, "PBEsol": -6.01}, "core's_part_of_a_in_HSE06_MHz": 35.8, "axial_b_MHz": {"HSE06": -41.4, "DD-PBE0": -41.6, "r²SCAN": -32.6, "PBEsol": -11.5}, "principal_values_in_HSE06_MHz": [-101, 23.8, 23.2], "axis_of_b_in_HSE06": "0.02 0.01 1.00", "quadrupole_coupling_eQVzz/h_MHz": {"HSE06": -13.6, "DD-PBE0": -13.6, "r²SCAN": -9.66, "PBEsol": -1.32}, "η_in_HSE06": 0.01}, {"nucleus": "¹⁷O", "count": 2, "place_Å": "0.73 2.53 -1.13", "from_the_nearest_atom_with_the_most_spin_Å": 3.48, "neighbours": "1 Ga at 1.92 Å and 2 Zn at 2.04 to 2.07 Å", "spin_on_each_atom": {"HSE06": 0.74, "DD-PBE0": 0.743, "r²SCAN": 0.46, "PBEsol": 0.336}, "spin_in_its_sphere_in_HSE06": {"s": 0.012, "p": 0.614}, "isotropic_a_MHz": {"HSE06": -17.2, "DD-PBE0": -16.8, "r²SCAN": -19.8, "PBEsol": -5.45}, "core's_part_of_a_in_HSE06_MHz": 32.9, "axial_b_MHz": {"HSE06": -38.1, "DD-PBE0": -38.3, "r²SCAN": -22.4, "PBEsol": -12.6}, "principal_values_in_HSE06_MHz": [-93.3, 21.0, 20.8], "axis_of_b_in_HSE06": "-0.14 -0.05 0.99", "quadrupole_coupling_eQVzz/h_MHz": {"HSE06": -11.4, "DD-PBE0": -11.5, "r²SCAN": -4.66, "PBEsol": -1.33}, "η_in_HSE06": 0.25}, {"nucleus": "⁶⁹Ga", "count": 2, "place_Å": "-0.96 3.43 -1.32", "from_the_nearest_atom_with_the_most_spin_Å": 3.97, "neighbours": "5 O at 1.84 to 2.15 Å", "spin_on_each_atom": {"HSE06": -0.01, "DD-PBE0": -0.01, "r²SCAN": -0.007, "PBEsol": -0.003}, "spin_in_its_sphere_in_HSE06": {"s": -0.004, "p": -0.009, "d": -0.001}, "isotropic_a_MHz": {"HSE06": -22.8, "DD-PBE0": -22.6, "r²SCAN": -18.0, "PBEsol": -13.4}, "axial_b_MHz": {"HSE06": 0.39, "DD-PBE0": 0.38, "r²SCAN": 0.19, "PBEsol": -0.05}, "principal_values_in_HSE06_MHz": [-23.4, -22.9, -22.0], "axis_of_b_in_HSE06": "0.38 0.92 -0.02", "quadrupole_coupling_eQVzz/h_MHz": {"HSE06": -18.9, "DD-PBE0": -19.0, "r²SCAN": -15.0, "PBEsol": -13.0}, "η_in_HSE06": 0.93}, {"nucleus": "¹¹⁵In", "count": 1, "place_Å": "4.12 2.39 -4.31", "from_the_nearest_atom_with_the_most_spin_Å": 6.59, "neighbours": "6 O at 2.15 to 2.23 Å", "spin_on_each_atom": {"HSE06": -0.001, "DD-PBE0": -0.001, "r²SCAN": -0.001, "PBEsol": 0.0}, "spin_in_its_sphere_in_HSE06": {"s": -0.002, "p": -0.001, "d": 0.001}, "isotropic_a_MHz": {"HSE06": -15.8, "DD-PBE0": -15.3, "r²SCAN": -22.6, "PBEsol": -18.1}, "axial_b_MHz": {"HSE06": 0.23, "DD-PBE0": 0.22, "r²SCAN": 0.29, "PBEsol": 0.28}, "principal_values_in_HSE06_MHz": [-16.1, -15.8, -15.3], "axis_of_b_in_HSE06": "0.72 0.42 -0.55", "quadrupole_coupling_eQVzz/h_MHz": {"HSE06": 181, "DD-PBE0": 181, "r²SCAN": 173, "PBEsol": 177}, "η_in_HSE06": 0.46}, {"nucleus": "¹⁷O", "count": 2, "place_Å": "-0.83 3.28 0.82", "from_the_nearest_atom_with_the_most_spin_Å": 4.32, "neighbours": "2 Ga at 1.91 to 2.15 Å and 2 Zn at 1.98 to 2.01 Å", "spin_on_each_atom": {"HSE06": 0.075, "DD-PBE0": 0.075, "r²SCAN": 0.062, "PBEsol": 0.041}, "spin_in_its_sphere_in_HSE06": {"s": 0.002, "p": 0.069}, "isotropic_a_MHz": {"HSE06": -4.13, "DD-PBE0": -4.13, "r²SCAN": -3.06, "PBEsol": -0.93}, "core's_part_of_a_in_HSE06_MHz": 3.74, "axial_b_MHz": {"HSE06": -4.43, "DD-PBE0": -4.42, "r²SCAN": -3.57, "PBEsol": -2.08}, "principal_values_in_HSE06_MHz": [-13.0, 0.35, 0.24], "axis_of_b_in_HSE06": "0.71 -0.46 -0.54", "quadrupole_coupling_eQVzz/h_MHz": {"HSE06": -2.56, "DD-PBE0": -2.56, "r²SCAN": -2.35, "PBEsol": -2.17}, "η_in_HSE06": 0.96}, {"nucleus": "¹¹⁵In", "count": 1, "place_Å": "-0.86 -0.50 -4.35", "from_the_nearest_atom_with_the_most_spin_Å": 3.14, "neighbours": "6 O at 2.16 to 2.23 Å", "spin_on_each_atom": {"HSE06": -0.003, "DD-PBE0": -0.003, "r²SCAN": -0.003, "PBEsol": -0.002}, "spin_in_its_sphere_in_HSE06": {"s": -0.001, "p": -0.002}, "isotropic_a_MHz": {"HSE06": -11.4, "DD-PBE0": -11.1, "r²SCAN": -19.4, "PBEsol": -20.8}, "axial_b_MHz": {"HSE06": -0.18, "DD-PBE0": -0.18, "r²SCAN": -0.26, "PBEsol": -0.25}, "principal_values_in_HSE06_MHz": [-11.8, -11.4, -11.1], "axis_of_b_in_HSE06": "-0.35 -0.20 0.91", "quadrupole_coupling_eQVzz/h_MHz": {"HSE06": 188, "DD-PBE0": 188, "r²SCAN": 180, "PBEsol": 183}, "η_in_HSE06": 0.44}], "agreement_between_methods": {"about": "Each is against HSE06. The overlap is 1 − Σ|s − s′|/Σ(|s| + |s′|) over all atoms, and is 1 where their spins are the same. The counts and the mean are over the shells above that have a principal value of 5 MHz or more in HSE06, and the mean is of the changes' sizes, in the principal value whose axis lies nearest to that of HSE06's largest. DD-PBE0 has nearly HSE06's share of exact exchange in this host, so their agreement is little test.", "DD-PBE0": {"overlap_of_the_atoms'_spins": 1.0, "shells_with_the_same_sign_of_a": "8 of 8", "same_strongest_shell": true, "mean_change_in_the_largest_principal_value_percent": 1}, "r²SCAN": {"overlap_of_the_atoms'_spins": 0.76, "shells_with_the_same_sign_of_a": "8 of 8", "same_strongest_shell": true, "mean_change_in_the_largest_principal_value_percent": 35}, "PBEsol": {"overlap_of_the_atoms'_spins": 0.58, "shells_with_the_same_sign_of_a": "8 of 8", "same_strongest_shell": false, "mean_change_in_the_largest_principal_value_percent": 51}}, "host_crystal": {"space_group": "P2/m", "primitive_cell_Å": ["6.6346 0.0248 0.0275", "-1.6479 2.8543 0.0000", "1.6985 0.9806 8.6074"], "supercell_matrix": [[-2, -3, 1], [0, 3, -1], [-1, -3, -1]], "nearest_image_Å": 13.2}, "run_times": ["a rough start in PBEsol or PBEsol+U, an HSE06 relaxation, and the couplings in HSE06 and then in the three other methods, in VASP (168 atoms): 6,702 s on 32 vCPUs (AMD EPYC)."]}